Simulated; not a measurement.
{"formula": "Ni4As3Se5", "space_group": "R3", "property": "band gap", "method": {"name": "HSE06, without phonons or spin–orbit coupling", "program": "dft", "known_error": "In our tests HSE06 left no gap in two magnets that are measured to have one of about 1 eV or more."}, "notes": ["The calculation keeps the crystal's symmetry, so it could miss a gap that needs orbitals or charges to order, or atoms to pair."], "caution": "Some of these results are doubtful; see the notes after them.", "values": {"band_gap_eV": 0.0, "sizes_of_the_largest_moments_within_atomic_spheres_μB": {"Ni": 1.2, "As": 0.13}}, "structure": {"cell": {"a": 8.341, "c": 10.143}, "sites": [["Ni", "3a", 0, 0, 0], ["Ni", "9b", 0.0004, 0.4958, 0.9956], ["As", "9b", 0.0893, 0.4167, 0.7891], ["Se", "3a", 0, 0, 0.376], ["Se", "3a", 0, 0, 0.615], ["Se", "9b", 0.0089, 0.7555, 0.8695]], "relaxed_in": "r²SCAN", "starting_structure": "a calculated one, made by putting other elements into a structure from the Materials Project or the Crystallography Open Database and relaxing it with the learned potential PET-OMat"}, "ground_state": {"method": "r²SCAN", "program": "dft", "energy_above_hull_meV_per_atom": 21, "band_gap_eV": 0.0, "magnetic_order": "ferrimagnetic", "kind_of_order_is_decided_in_this_method": false}, "notes_on_the_results": {"notes": ["It isn't counted as a half-metal in HSE06: the minority spin has a gap of 0.54 eV, but the Fermi level lies at or beyond its lower edge.", "HSE06's run for the gap ends with other moments than the ground state's: the net moment per formula unit goes from 0.72 to 1.11 μB and the moment on one Ni goes from 0.08 to 0.68 μB.", "The remaining notes are on the crystal's structure and ground state.", "The magnetic order is undecided, since most of the net moment is that of Ni spins, alone or in chains or layers, on which the other spins' couplings largely cancel, and no order was obtained that differs only in that these alternate. Only some starts reach its moments, and DFT often gives such a metal moments that the real one lacks, so this one's may not be real."]}, "run_times": {"this_property": ["HSE06 single point with band energies, 2 runs (12 atoms, 90 k-points, bands at 13 k-points, spin-polarised): 4.1 to 4.3 min each on 16 vCPUs (AMD EPYC).", "PBEsol+U single point, 2 runs (12 atoms, 16 k-points, spin-polarised): 13 to 15 s each on 4 vCPUs (AMD EPYC).", "PBEsol+U search for the lowest filling of the orbitals (12 atoms, 16 k-points, spin-polarised, light settings): 48 s on 4 vCPUs (AMD EPYC).", "Together these used 2.3 vCPU-hours."]}}